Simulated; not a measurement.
{"formula": "SrSn4", "space_group": "Imma", "property": "Mössbauer parameters", "of": {"nucleus": "119Sn"}, "method": {"name": "r²SCAN", "program": "dft", "known_error": "In our tests its isomer shifts missed 27 measured ones by 0.12 mm/s on average, and its splittings were typically a quarter off, and too large for tin(II)."}, "notes": ["The parameters are for atoms at rest. Velocities are for the γ ray of 23.87 keV. The splitting has the sign of eQVzz, for the excited level's tabulated quadrupole moment Q of −132 mb (Stone, IAEA, INDC(NDS)-0833, 2021). A site's number counts its element's sites in the structure's order.", "The isomer shift is against CaSnO₃ or SnO₂, from the density at the nucleus by a straight line that is fitted to the measured shifts of 27 sites. How well it ranks similar crystals hasn't been tested.", "Spin–orbit coupling is left out, which can move the gradients at and beside Sn. In our tests it moved some heavy elements' by next to nothing, and Bi's in Bi₂Se₃ by over half.", "Where the asymmetry is near 1, the signs and Vzz's axis say little.", "The remaining notes are on the crystal's structure and ground state.", "r²SCAN puts grey tin, the reference for Sn, about 0.1 eV per atom too far below white tin, the metal (against the real difference in Mehl et al., arXiv:2010.07168). So a metal's formation energy can be about 0.1 eV too high for each Sn atom, as our fit to measured intermetallics also finds, with a wide scatter. That changes its energy above the hull only where elemental Sn is a competing phase."], "caution": "The crystal's structure or ground state is in some doubt; see the notes after the results.", "values": {"sites": {"Sn1": {"isomer_shift_mm_per_s": 2.66, "quadrupole_splitting_mm_per_s": -0.68, "Vzz_1e21_V_per_m2": 7.95, "asymmetry": 0.47, "Vzz_axis": "at 44° to its shortest bond (to Sn)"}, "Sn2": {"isomer_shift_mm_per_s": 2.74, "quadrupole_splitting_mm_per_s": -0.73, "Vzz_1e21_V_per_m2": 8.11, "asymmetry": 0.75, "Vzz_axis": "along a"}, "Sn3": {"isomer_shift_mm_per_s": 2.4, "quadrupole_splitting_mm_per_s": 0.92, "Vzz_1e21_V_per_m2": -9.77, "asymmetry": 0.94, "Vzz_axis": "at 13° to its shortest bond (to Sn)"}}, "mean_isomer_shift_mm_per_s": 2.55}, "structure": {"cell": {"a": 4.838, "b": 7.06, "c": 16.993}, "sites": [["Sr", "4e", 0, 0.25, 0.3782], ["Sn", "4a", 0, 0, 0], ["Sn", "4e", 0, 0.25, 0.5857], ["Sn", "8h", 0, 0.0459, 0.8074]], "relaxed_in": "r²SCAN", "starting_structure": "a calculated one from the Alexandria database"}, "ground_state": {"method": "r²SCAN", "program": "dft", "energy_above_hull_meV_per_atom": 90, "magnetic_order": "none"}, "notes_on_the_results": {"notes": ["By Löwdin's projections, Sn1's valence shell holds 1.57 s and 2.41 p electrons, of which the p orbital along the axis of Vzz holds 0.72 electrons, and the two across it 0.84 each on average; Sn2's valence shell holds 1.60 s and 2.38 p electrons, of which the p orbital along the axis of Vzz holds 0.71 electrons, and the two across it 0.83 each on average; Sn3's valence shell holds 1.47 s and 2.56 p electrons, of which the p orbital along the axis of Vzz holds 0.91 electrons, and the two across it 0.83 each on average. These counts move charge from anions to cations, so they compare only between sites with like neighbours, and to about 0.03 electron. In our tests an imbalance of under 0.2 electron followed the gradient poorly. In a few test crystals an s electron was worth about +3.6 mm/s of shift, and a p electron −0.4.", "The remaining notes are on the crystal's structure and ground state.", "Another structure of this formula, a measured one (COD 4312755) in space group Cmcm, lies 21 meV per atom below the crystal."]}, "run_times": {"this_property": ["r²SCAN single point with electric field gradients, 2 runs (10 atoms): 16 s (800 k-points) and 25 s (1,536 k-points) on 16 vCPUs (AMD EPYC).", "r²SCAN single point (10 atoms, 320 k-points): 37 s on 4 vCPUs (AMD EPYC).", "Together these used 13 vCPU-minutes."]}}